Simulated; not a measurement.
{"film": "amorphous Ga–Zn oxide (Ga:Zn = 2:1)", "defect": "an added H₂ molecule", "series": "H₂ molecules in amorphous Ga–Zn oxide (Ga:Zn = 2:1), from site to site", "method": "Plane-wave PAW DFT in our DFT code, at the one k-point (¼, ¼, ¼) and at the film's own fixed lattice. r²SCAN found the structures, with the middle of a smooth cutoff at 330 eV in the searches and then at 540 eV. HSE06, DD-PBE0 and HISS are single points at those structures, at 510 eV. DD-PBE0 has 1/ε∞ = 0.313 of exact exchange, by the film's calculated ε∞, and HISS is a double range-separated hybrid. An even number of electrons was relaxed without spin, and then tested for a lower magnetic state in r²SCAN, but in the hybrids only at saddles with a narrow gap. \"HSE06, relaxed\" is no single point, but has each structure converged again in HSE06. At each charge DFT relaxed starting structures about the site, and for a full shell that stayed there a learned potential proposed more. The lowest form at the site was taken, which needn't be the lowest in the cell. Where hops were searched, it then settled, step by step, into any lower minimum that it reaches with its electrons kept, either over less than 0.2 eV or, if that minimum is no hop away, by a way no higher than its lowest hop. Values are for the settled form unless they say otherwise. Only intact H₂ was searched, and a split pair may lie lower. Its turning is treated as a harmonic vibration, which is crude in a wide void. A formation energy has the Fermi level at the conduction edge, counts O from ½O₂ and H from ½H₂ at rest, and has Kumagai and Oba's correction for a charge's images. A level (q/q′) is the Fermi level at which those charges tie. Levels are counted from the same method's conduction edge in the perfect cell, with its atoms at rest, so a negative one is in the gap and a positive one in the band. That edge is at Γ, from a 2×2×2 mesh. Electrons that spread over more than a quarter of the atoms are the band's, and give no value. Atoms' shares and charges, lengths and harmonic wavenumbers are r²SCAN's. A free energy adds the ideal gas and three modes for each atom that comes or goes, and no other change in the film's vibrations or edges. To see whether the glass itself had relaxed, each full shell's form was undone, with any missing O put back in the best of up to 25 holes. A form one hop away wasn't, and may include such a gain. It's the end of one of the lowest few hops, and others may end lower. In, Ga and Zn count as bonded to O within 2.65, 2.35 and 2.5 Å, and to H within 2.45, 2.2 and 2.25. A bond to O is broken or made if it passes that by 0.15 Å on both sides. Coordinates are in Å from the O, the vacant site, the H or the middle of two H.", "film's_making": "The film is modelled by 8 cubic, periodic and stoichiometric cells of 168 atoms, with no surface and no hydrogen of their own. A learned potential cooled each from a melt, at 10 K/ps from 1,900 to 700 K, at no pressure. r²SCAN relaxed the cells to zero pressure, though a cube keeps a shear stress of about 1 GPa, and aged them: it put a vacancy (neutral, and +2) or a proton at each O, or a hydride beside each metal atom, relaxed, undid that and relaxed again, and kept any form that was over 0.04 eV lower with no O–O or metal–metal bond. A wider search can still find lower ones. A sputtered or ALD film isn't made so, and its structure may differ.", "known_errors": "At 34 sites r²SCAN's search was repeated with twice the effort and another seed. Of their 60 forms, 49 kept their energy within 0.05 eV. Seven came out lower, by up to 0.4 eV (about 30% of r²SCAN's gap), and four higher, by up to 0.75. Forms in five compositions were relaxed again in cells eight times as large, in r²SCAN at the lower cutoff and with no new search. Some bare vacancies then gave their electrons to the band, and fell by 0.4 to 1.5 eV (30% of r²SCAN's gap or more), so the small cell can hold forms that a film wouldn't. They were all three neutral ones whose filled level lay within 0.3 eV of the conduction edge, three of 13 from there to 0.7, and seven of nine at +1 within 0.6, but none of 13 deeper forms. With electrons kept at the defect, 39 levels moved by 0.05 eV (root mean square; 4% of that gap), and 81 formation energies by 0.06, but 20 others, in which more than five atoms move over 0.5 Å, by 0.18 (15%). At the same structures, 16 r²SCAN levels differed in VASP by 0.04 eV, and 40 formation energies by 0.07 (root mean squares; 3 and 5% of the gap). From each method's conduction edge, 29 levels lay on average 0.57 eV higher in r²SCAN than in the RPA with G₀W₀'s edge, and 0.40 higher in HSE06 (19 and 14% of G₀W₀'s gap). DD-PBE0's and HISS's differed from the RPA's by 2 and 5% of it (root mean squares), though their gaps are 17% wider.", "lab_check": "We found no measured energy of H₂ in such a film, so that is unchecked. In crystalline ZnO, r²SCAN's harmonic H–H stretch was 1.4% under the one that measured lines imply.", "cell": {"atoms": "Ga48 Zn24 O96", "side_Å": 12.84, "film's_density_g/cm³": 5.08}, "site": "cell 6, site 140, an O that was chosen beside its cell's widest void", "cell's_gap_eV": {"r²SCAN": 2.04, "HSE06": 3.28, "DD-PBE0": 4.63, "HISS": 4.24, "HSE06, relaxed": 3.31}, "charges": [{"charge": "0", "starting_structures": "33, of which 6 went to another place or bonding", "hydrogen_is": "H₂", "hydrogen": [{"nearest_O_Å": 2.676, "other_H_Å": 0.749, "Bader_charge_e": -0.05}, {"nearest_O_Å": 2.623, "other_H_Å": 0.749, "Bader_charge_e": 0.04}], "from_the_chosen_site_Å": 2.8, "film's_change": {"furthest_move": "O by 0.09 Å"}, "atoms_within_3.5_Å_xyz": "H 0.09 -0.21 -0.30; H -0.09 0.21 0.30; Zn 2.39 -0.82 -0.15; O -2.37 -0.46 1.47; O -1.02 2.46 -1.02; Zn 0.00 -2.79 0.61; O 1.56 -2.44 -0.38; O 0.44 0.44 -2.87; Ga -1.19 1.28 -2.39; O 0.09 1.20 2.72; O -1.50 -2.51 -0.68; O 2.71 -0.49 1.70; Ga -2.91 -1.65 0.17; O -0.48 -2.29 2.42; O 3.07 0.44 -1.32; Ga 1.79 0.50 2.92", "H's_wavenumbers_cm⁻¹": [4297, 486, 373, 345, 250, 200], "formation_energy_eV": {"r²SCAN": 0.0, "HSE06": 0.11, "DD-PBE0": 0.1, "HISS": 0.07, "HSE06, relaxed": 0.11}, "to_add_for_a_free_energy_eV": {"for its H, against 0.05 bar of H₂": {"100 °C": 0.55, "250 °C": 0.74, "400 °C": 0.93}}}], "note_on_the_runs": "A run of rough relaxations has up to four, with the time of all and the steps of the longest.", "run_times": ["rough r²SCAN relaxations of a search, in our DFT code, 11 runs (168 to 170 atoms): 58 to 1,010 s each on 4 vCPUs (AMD EPYC, Intel Xeon).", "relaxations with a learned potential, and not DFT (170 atoms): 7 s on one shared H100.", "r²SCAN relaxation and single point, in our DFT code, 2 runs (168 to 170 atoms): 210 to 245 s each on 8 vCPUs (AMD EPYC, Intel Xeon).", "single points in HSE06, DD-PBE0, HISS, with the search for lower states, in our DFT code, 2 runs (168 to 170 atoms): 43 to 45 s each on one H100.", "HSE06 relaxation and single point, in our DFT code, 2 runs (168 to 170 atoms): 23 to 24 s each on one H100.", "r²SCAN force constants by finite differences, in our DFT code (170 atoms): 662 s on 8 vCPUs (Intel Xeon).", "the molecule H₂ in each method, in our DFT code (2 atoms): 56 s on one H200.", "single points in r²SCAN, HSE06, DD-PBE0, HISS, with the search for lower states, in our DFT code (168 atoms): 120 s on one H100.", "single points in HSE06, with the search for lower states, in our DFT code (168 atoms): 36 s on one H100."]}